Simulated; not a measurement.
{"formula": "HfPd2Bi", "space_group": "P4/mmm", "property": "relaxed structure and formation energy", "method": {"name": "r²SCAN", "program": "dft", "known_error": "On compounds other than oxides and halides in our tests, it missed measured formation enthalpies by 0.06 eV per atom and volumes by 1.6% on average. Its competing phases and elements may have used any of our builds. Put on one zero, their energies agreed within 0.13 meV per atom in nine of ten, but about one magnetic run in fifty ended in another state."}, "notes": ["A learned potential took the relaxation's first steps, and DFT finished it. No distortion of lower symmetry was looked for, except any that an order of spins or orbitals brings, so the crystal may be unstable against one.", "The values with spin–orbit coupling rest on a further run, with no atom moved. All the others leave it out. In our tests on four compounds of Pb, formation energies lay 0.12 eV per atom below measured enthalpies on average without the coupling, and 0.03 below with it.", "The hull is built from a list of measured and predicted phases of these elements, in the same method. Most of those were relaxed by a learned potential and then loosely by DFT, which in a few left the potential's cell as it was.", "In our tests the cohesive energies of 22 transition metals missed by 0.4 eV per atom on average, and a compound carries its elements' errors in proportion.", "Without spin–orbit coupling, which lowers free atoms of Tl, Pb, Bi and Po, the cohesive energy is too high.", "The states at the Fermi level are averaged over about 0.1 eV.", "The formation energy is relative to hcp Hf, fcc Pd (ferromagnetic in r²SCAN, unlike the real metal; the moments lower that metal by about 10 meV per Pd atom) and rhombohedral Bi.", "Our list of phases has no other structure of this formula, so none was compared."], "structure": {"cell": {"a": 3.517, "c": 6.342}, "sites": [["Hf", "1a", 0, 0, 0], ["Pd", "2h", 0.5, 0.5, 0.2139], ["Bi", "1b", 0, 0, 0.5]], "relaxed_in": "r²SCAN", "before_relaxation": {"source": "a calculated one from the Alexandria database", "space_group": "P4/mmm", "cell": {"a": 3.506, "c": 6.531}, "sites": [["Hf", "1a", 0, 0, 0], ["Pd", "2h", 0.5, 0.5, 0.2112], ["Bi", "1b", 0, 0, 0.5]]}}, "values": {"formation_energy_eV_per_atom": -0.557, "energy_above_hull_meV_per_atom": 76, "cohesive_energy_eV_per_atom": 4.77, "band_gap_eV": 0.0, "states_at_fermi_level_per_eV_per_atom": 0.34, "unenhanced_sommerfeld_coefficient_mJ_per_K2_per_mol_of_atoms": 0.8, "density_g_per_cm3": 12.71, "volume_Å3_per_atom": 19.61, "magnetic_order": "none", "formation_energy_with_spin_orbit_eV_per_atom": -0.528, "band_gap_with_spin_orbit_eV": 0.0, "states_at_fermi_level_with_spin_orbit_per_eV_per_atom": 0.34, "dimensions_of_bonding": 3, "is_polar": false, "nearest_neighbours_Å": {"Pd–Pd": 2.71, "Hf–Pd": 2.83, "Pd–Bi": 3.08}, "neighbours": {"Hf": "8 Pd at 2.83 Å, 2 Bi at 3.17 Å and 4 Hf at 3.52 Å", "Pd": "1 Pd at 2.71 Å, 4 Hf at 2.83 Å and 4 Bi at 3.08 Å", "Bi": "8 Pd at 3.08 Å, 2 Hf at 3.17 Å and 4 Bi at 3.52 Å"}, "lowest_mixture_of_other_formulas": [{"formula": "Hf3Pd4Bi4", "space_group": "I-42m", "share_of_atoms": 0.55, "formation_energy_eV_per_atom": -0.51, "structure_is_from": "our own calculations"}, {"formula": "HfPd3", "space_group": "P6_3/mmc", "share_of_atoms": 0.4, "formation_energy_eV_per_atom": -0.881, "structure_is_from": "the Materials Project"}, {"formula": "Bi", "share_of_atoms": 0.05}], "energy_above_that_mixture_meV_per_atom": 76}, "notes_on_the_results": {"notes": ["No lower state came from starting with parallel spins."]}, "run_times": {"relaxation_and_ground_state": ["The learned potential PET-MAD, first guess at the structure, which DFT may not use (4 atoms): 13 s on 4 vCPUs (Intel Xeon).", "r²SCAN single point, 4 runs (4 atoms): from 8 s (392 k-points, light settings) to 11 s (392 k-points, spin-polarised, light settings) on 4 vCPUs (AMD EPYC), summing to 39 s.", "r²SCAN relaxation (4 atoms, 486 k-points, 6 steps): 13 s on 4 vCPUs (AMD EPYC).", "r²SCAN relaxation (4 atoms, 2,700 k-points, 6 steps): 15 s on 16 vCPUs (AMD EPYC).", "r²SCAN single point with band energies (4 atoms, 576 k-points, bands at 270 k-points): 19 s on 4 vCPUs (AMD EPYC).", "r²SCAN single point with density of states (4 atoms, 1,728 k-points): 21 s on 4 vCPUs (AMD EPYC).", "r²SCAN+SOC single point with density of states (4 atoms, 1,728 k-points): 17 s on 16 vCPUs (AMD EPYC).", "Together these used 16 vCPU-minutes."]}}